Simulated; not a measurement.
{"formula": "CrPt3", "space_group": "Pm-3m", "property": "relaxed structure and ground state", "method": {"name": "r²SCAN", "program": "ABINIT 10.8.3", "in_general": "The crystal is relaxed with density functional theory in ABINIT, a plane-wave PAW code, using r²SCAN, a meta-GGA functional, with spin. DFT starts from a learned potential's guess (PET-MAD or PET-OMat) where that lies near the starting structure, and from the starting structure too where the guess goes far. A few collinear magnetic orders are tried wherever a moment survives, and the relaxation keeps the starting symmetry unless such an order lowers it. All this is at 0 K, for perfectly ordered crystals, without zero-point energy, spin–orbit coupling, a Hubbard U or long-range dispersion forces. ABINIT's PAW files are the JTH set, which was made with PBE.", "caveats": ["In our tests r²SCAN made most magnetic metals' net moments too large, a few by over half. A weak moment can be several times too large, and even a large one may not be real.", "r²SCAN puts the magnetic metals Cr, Fe and Co too low in energy beside many of their compounds, so one that has been made can seem unstable, most of all where that element is among its competing phases. In our tests, the formation energies of CoSb, Co₂P, Zr₂Co, HfCo₂, FeGe, FeSi and Cr₃Si lay about 0.1 to 0.2 eV per atom above measured ones, but those of Pt's alloys with Cr or Fe (CrPt₃, FePt, FePt₃ and Fe₃Pt) lay about as far below."]}, "notes": ["r²SCAN puts the magnetic metals Cr, Fe and Co too low in energy beside many of their compounds, so one that has been made can seem unstable, most of all where that element is among its competing phases. In our tests, the formation energies of CoSb, Co₂P, Zr₂Co, HfCo₂, FeGe, FeSi and Cr₃Si lay about 0.1 to 0.2 eV per atom above measured ones, but those of Pt's alloys with Cr or Fe (CrPt₃, FePt, FePt₃ and Fe₃Pt) lay about as far below.", "In our tests r²SCAN made most magnetic metals' net moments too large, a few by over half. A weak moment can be several times too large, and even a large one may not be real."], "caution": "Some of these results are doubtful; see the notes after them.", "structure": {"cell": {"a": 3.915}, "sites": [["Cr", "1a", 0, 0, 0], ["Pt", "3c", 0, 0.5, 0.5]], "relaxed_in": "r²SCAN", "starting_structure": "a measured one from the Crystallography Open Database", "before_relaxation": {"space_group": "Pm-3m", "cell": {"a": 3.873}, "sites": [["Cr", "1a", 0, 0, 0], ["Pt", "3c", 0, 0.5, 0.5]]}}, "values": {"volume_Å3_per_atom": 15.0, "density_g_per_cm3": 17.63, "formation_energy_eV_per_atom": -0.338, "band_gap_eV": 0.0, "magnetic_order": "antiferromagnetic", "net_spin_moment_μB_per_formula_unit": 0.0, "largest_atomic_spin_moment_μB": 3.27}, "measured": ["Measured at an unlisted temperature: a = 3.873 Å (Bronger and Klemm, Zeitschrift für anorganische und allgemeine Chemie 319, 58, 1962; COD 1524103). The relaxed volume is 3.3% larger."], "notes_on_the_results": {"notes": ["Relaxed CrPt₃: space group Pm-3m, 4 atoms in the primitive cell, 15.00 Å³ per atom, 17.63 g/cm³", "Neighbours: Cr has 12 Pt at 2.77 Å [cuboctahedron]. Pt has 4 Cr at 2.77 Å and 8 Pt at 2.77 Å [cuboctahedron]. The shortest Cr–Cr distance is 3.92 Å.", "Formation energy: −0.338 eV per atom, from antiferromagnetic bcc Cr (space group Im-3m) and fcc Pt (space group Fm-3m).", "Magnetism: antiferromagnetic, with no net moment. Spins are opposed in all of the Cr–Cr pairs at 3.92 Å and in none at 5.54 Å. The spins form alternating (111) layers, 2.3 Å apart. The moments within atomic spheres, whose radii are about 0.4 of each atom's shortest bond and so grow with it, are Cr ±3.27 μB.", "This is the lowest state found from five collinear starts. On the structure relaxed from parallel spins, rougher runs with fewer k-points give the states these energies in meV per Cr, by the share of Cr–Cr pairs that are opposed: 1/6 at 3.91 Å, −8.7; parallel, 0; this order (all at 3.91 Å), +44; 1/3 at 3.91 Å, +106. With each relaxed and with the full k-points, this state lies 16.1 meV per Cr below parallel spins. The order that is lowest in the list ends 12.2 meV per Cr above this one. The list leaves out further states, from +130 up.", "By our own fit to the orders' energies, the couplings compete. So a non-collinear order, which this search leaves out, is likely to be lower.", "Band gap (r²SCAN): none, so it is a metal. The density of states at the Fermi level, averaged over about 0.1 eV, is 1.29 per eV per atom."]}, "run_times": {"this_calculation": ["ABINIT, r²SCAN single point, 10 runs (spin-polarised): from 77 s (4 atoms, 432 k-points, light settings) to 99 min (16 atoms, 512 k-points) on 16 vCPUs, summing to 2.8 h.", "The learned potential PET-OMat, finite-difference Hessian to precondition DFT's relaxation, 5 runs: from 7 s (4 atoms) to 8 s (8 atoms) on 4 vCPUs (Intel Xeon), summing to 37 s.", "ABINIT, r²SCAN relaxation, 5 runs (spin-polarised): from 8.0 min (4 atoms, 500 k-points, 3 steps) to 93 min (16 atoms, 98 k-points, 3 steps) on 16 vCPUs, summing to 2.6 h.", "ABINIT, r²SCAN single point with band energies (8 atoms, 7×7×7 k-mesh, bands at 45 k-points, spin-polarised): 5.0 min on 16 vCPUs (Intel Xeon).", "Together these used 88 vCPU-hours."]}}